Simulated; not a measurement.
{"material": "amorphous Ta₀.₇Lu₀.₃O₂.₂ on SiGe", "family": "amorphous insulators on silicon, germanium and other cubic channels", "design": {"channel": "SiGe", "host": "Ta", "guest": "Lu", "share": 0.3, "nitrogen": 0}, "what": "one cell of amorphous Ta₀.₇Lu₀.₃O₂.₂", "formula": "Lu9Ta21O66", "method": "Quenched from the melt with the learned potential PET-MAD, which also gave the vibrations, and relaxed with its cell in r²SCAN (our DFT code). The gap with vibrations is from one snapshot, so its difference from the gap at rest is noisy. A gap is at Γ. It passes over one filled level for every 20 anions, and up to as many empty ones that are spread over fewer than ten atoms. The optical permittivity is from r²SCAN in VASP.", "check_against_measurements": {"summary": "This method failed its check, against internal photoemission from one group on 12 channels and photoemission from seven groups on silicon. Between channels, a change in the insulator's conduction edge over the channel's valence edge was 0.68 eV off (root mean square), where 0.5 was allowed and predicting no change gives 0.70. A change of insulator was 0.69 eV off for electrons, against 0.64, and 0.87 for holes, against 0.92. Without silica, both were about twice as far off as predicting no change. Against internal photoemission, the conduction edges of insulators other than silica lay 0.5 eV too low on silicon, on average, and 0.5 eV too high on germanium. Barriers for holes were 0.7 eV too high on average, and Al₂O₃'s and HfO₂'s on silicon 0.9 to 2.3 eV too high. Nine of the alloy channels weren't compared, SiGe among them. The channel's gap, which the barrier for electrons subtracts, is unchecked, as are the density, the permittivity and the bonds.", "properties": {}}, "caveats": ["By our own rule, a cell is partly crystallised if its cations' strongest Bragg peak is over half a perfect crystal's. Glassy ones have 0.15 to 0.4 of it, and some lie between.", "The hybrid's gaps of these glasses can miss those of real films by about 2 eV either way. Silica's is 9.9 eV against a measured 8.9 (Afanas'ev and Stesmans, 2000)."], "quench_ps": 14.4, "partly_crystallised": false, "density_g_cm3": 7.744, "optical_permittivity_zz": 3.973, "gap_ev": {"r2scan": 3.865, "hse06": 4.957, "dielectric_dependent_pbe0": 5.739, "dielectric_dependent_pbe0_with_vibrations": 5.677}, "cations": {"Lu": {"anions_around": 6.333, "median_bond_angstrom": 2.242}, "Ta": {"anions_around": 5.714, "median_bond_angstrom": 1.962}}, "largest_force_left_ev_angstrom": 0.024, "structure_from_learned_potential": {"lattice_angstrom": [[11.142, 0.0, 0.0], [0.0, 11.142, 0.0], [0.0, 0.0, 11.142]], "sites_fractional": [["Ta", 0.7193, 0.7925, 0.2304], ["Lu", 0.8299, 0.5144, 0.2283], ["O", 0.4435, 0.9093, 0.9165], ["Lu", 0.4337, 0.3865, 0.3866], ["O", 0.0196, 0.6681, 0.6458], ["O", 0.4422, 0.5788, 0.7333], ["O", 0.6455, 0.0121, 0.8344], ["Ta", 0.1243, 0.8144, 0.9898], ["O", 0.7588, 0.2979, 0.8309], ["O", 0.1789, 0.2591, 0.3993], ["O", 0.3299, 0.0882, 0.6403], ["O", 0.2343, 0.6427, 0.7862], ["Ta", 0.6195, 0.8532, 0.9032], ["O", 0.1521, 0.172, 0.7736], ["O", 0.4599, 0.4015, 0.9155], ["O", 0.8677, 0.8988, 0.24], ["O", 0.7925, 0.6801, 0.3348], ["O", 0.6848, 0.1707, 0.4745], ["O", 0.2456, 0.3557, 0.0627], ["O", 0.6653, 0.9005, 0.3527], ["Lu", 0.505, 0.1422, 0.5579], ["O", 0.7855, 0.6717, 0.102], ["Ta", 0.1913, 0.2867, 0.8894], ["O", 0.0398, 0.2419, 0.9731], ["Ta", 0.0218, 0.9608, 0.2121], ["O", 0.2923, 0.7702, 0.4727], ["Ta", 0.0486, 0.2057, 0.3119], ["O", 0.6417, 0.8735, 0.0699], ["O", 0.7653, 0.6065, 0.6371], ["O", 0.8222, 0.361, 0.6002], ["Lu", 0.2023, 0.2707, 0.597], ["Ta", 0.7539, 0.3346, 0.4255], ["Ta", 0.2921, 0.9234, 0.5575], ["Ta", 0.6527, 0.1757, 0.8851], ["O", 0.5701, 0.7735, 0.7405], ["O", 0.418, 0.9467, 0.2424], ["O", 0.5615, 0.216, 0.0132], ["Ta", 0.5971, 0.6317, 0.6508], ["O", 0.958, 0.1181, 0.1615], ["O", 0.4624, 0.9497, 0.5165], ["O", 0.4247, 0.1858, 0.3887], ["Ta", 0.089, 0.5596, 0.746], ["Ta", 0.7846, 0.4394, 0.7383], ["Ta", 0.3322, 0.0813, 0.2878], ["O", 0.282, 0.3695, 0.7649], ["O", 0.9372, 0.5115, 0.061], ["O", 0.6067, 0.4086, 0.4546], ["Ta", 0.0981, 0.4534, 0.0919], ["O", 0.1612, 0.5726, 0.1833], ["O", 0.0163, 0.7034, 0.9232], ["O", 0.1332, 0.8371, 0.1623], ["O", 0.063, 0.6812, 0.3848], ["O", 0.0332, 0.1731, 0.5743], ["Ta", 0.4537, 0.3881, 0.7463], ["Ta", 0.8439, 0.6328, 0.9462], ["O", 0.2825, 0.7442, 0.9827], ["O", 0.9241, 0.5168, 0.8087], ["O", 0.7825, 0.1303, 0.996], ["O", 0.5358, 0.2254, 0.7565], ["O", 0.2442, 0.0079, 0.4206], ["O", 0.4069, 0.327, 0.5834], ["Lu", 0.8068, 0.0335, 0.4098], ["O", 0.3412, 0.7227, 0.2511], ["Ta", 0.2235, 0.6505, 0.3467], ["Ta", 0.3805, 0.7242, 0.8259], ["O", 0.7341, 0.3607, 0.2593], ["O", 0.3402, 0.8497, 0.7194], ["O", 0.1674, 0.9392, 0.8947], ["O", 0.611, 0.4521, 0.6926], ["O", 0.2906, 0.5139, 0.4082], ["O", 0.4597, 0.4057, 0.1941], ["O", 0.876, 0.4693, 0.4079], ["O", 0.1065, 0.4366, 0.6397], ["O", 0.5673, 0.7208, 0.2292], ["O", 0.3259, 0.1922, 0.9307], ["Ta", 0.9428, 0.1031, 0.9809], ["Lu", 0.9113, 0.636, 0.4893], ["Lu", 0.3162, 0.031, 0.8246], ["O", 0.984, 0.9395, 0.03], ["O", 0.894, 0.2176, 0.3798], ["O", 0.0364, 0.348, 0.2114], ["O", 0.1665, 0.0893, 0.2173], ["O", 0.721, 0.5402, 0.8867], ["O", 0.7757, 0.7787, 0.8847], ["O", 0.1329, 0.9371, 0.6352], ["Ta", 0.4197, 0.3128, 0.0667], ["Lu", 0.437, 0.8007, 0.1042], ["O", 0.1214, 0.4574, 0.9128], ["Lu", 0.4812, 0.8063, 0.385], ["O", 0.0105, 0.0263, 0.3684], ["Ta", 0.0002, 0.038, 0.6562], ["O", 0.8722, 0.9715, 0.5744], ["O", 0.5129, 0.7045, 0.9464], ["O", 0.5458, 0.6673, 0.5031], ["O", 0.38, 0.1744, 0.1556], ["O", 0.9374, 0.061, 0.8158]]}, "structure_after_r2scan": {"lattice_angstrom": [[11.305, -0.147, -0.17], [-0.147, 10.79, -0.276], [-0.17, -0.276, 11.317]], "sites_fractional": [["Ta", 0.7184, 0.7853, 0.2315], ["Lu", 0.8537, 0.5104, 0.2343], ["O", 0.4372, 0.9012, 0.9135], ["Lu", 0.4306, 0.4006, 0.3942], ["O", 0.0172, 0.673, 0.6548], ["O", 0.4407, 0.5818, 0.7308], ["O", 0.6347, 0.0116, 0.8478], ["Ta", 0.1318, 0.8115, 0.9915], ["O", 0.7592, 0.291, 0.8182], ["O", 0.1673, 0.2691, 0.41], ["O", 0.3329, 0.0972, 0.6389], ["O", 0.2305, 0.646, 0.7857], ["Ta", 0.6225, 0.8462, 0.9103], ["O", 0.15, 0.1583, 0.7775], ["O", 0.4465, 0.412, 0.922], ["O", 0.8636, 0.9005, 0.2295], ["O", 0.7965, 0.6818, 0.3364], ["O", 0.687, 0.1675, 0.4703], ["O", 0.2453, 0.357, 0.064], ["O", 0.6692, 0.8979, 0.356], ["Lu", 0.5087, 0.1564, 0.5537], ["O", 0.7927, 0.6649, 0.1085], ["Ta", 0.1964, 0.2852, 0.8889], ["O", 0.0454, 0.2454, 0.9765], ["Ta", 0.0175, 0.9619, 0.2063], ["O", 0.2937, 0.7716, 0.4623], ["Ta", 0.0431, 0.2148, 0.3119], ["O", 0.638, 0.8696, 0.0771], ["O", 0.7599, 0.6069, 0.6366], ["O", 0.8185, 0.3554, 0.5968], ["Lu", 0.1998, 0.2632, 0.5996], ["Ta", 0.7534, 0.3375, 0.423], ["Ta", 0.2978, 0.9293, 0.5507], ["Ta", 0.6508, 0.1825, 0.8893], ["O", 0.5848, 0.7761, 0.74], ["O", 0.4164, 0.9451, 0.2415], ["O", 0.5681, 0.2379, 0.0171], ["Ta", 0.5941, 0.6303, 0.6453], ["O", 0.9593, 0.1223, 0.1578], ["O", 0.4656, 0.9573, 0.5132], ["O", 0.4195, 0.1961, 0.3871], ["Ta", 0.0818, 0.5604, 0.751], ["Ta", 0.7795, 0.4375, 0.7323], ["Ta", 0.3296, 0.0829, 0.2824], ["O", 0.2806, 0.3612, 0.7643], ["O", 0.9356, 0.5013, 0.0516], ["O", 0.6076, 0.4064, 0.4568], ["Ta", 0.0926, 0.4451, 0.0839], ["O", 0.1507, 0.579, 0.1726], ["O", 0.0193, 0.6971, 0.9229], ["O", 0.1334, 0.8395, 0.1624], ["O", 0.0594, 0.6798, 0.3822], ["O", 0.0251, 0.1631, 0.5838], ["Ta", 0.4498, 0.3944, 0.7547], ["Ta", 0.8462, 0.6284, 0.952], ["O", 0.2851, 0.7373, 0.9869], ["O", 0.9197, 0.5149, 0.8078], ["O", 0.7874, 0.1409, 0.9914], ["O", 0.5313, 0.2298, 0.7624], ["O", 0.2483, 0.0115, 0.4165], ["O", 0.4041, 0.3379, 0.5862], ["Lu", 0.8149, 0.03, 0.4159], ["O", 0.3434, 0.7142, 0.2477], ["Ta", 0.2172, 0.6519, 0.3366], ["Ta", 0.3764, 0.7308, 0.8258], ["O", 0.7392, 0.3647, 0.2598], ["O", 0.3493, 0.8468, 0.7074], ["O", 0.1776, 0.9318, 0.8945], ["O", 0.6072, 0.4513, 0.6958], ["O", 0.2769, 0.5141, 0.3977], ["O", 0.4554, 0.4128, 0.2038], ["O", 0.8753, 0.4763, 0.4203], ["O", 0.1018, 0.4304, 0.6471], ["O", 0.5667, 0.7104, 0.2273], ["O", 0.3291, 0.1917, 0.9319], ["Ta", 0.9432, 0.1036, 0.9777], ["Lu", 0.9119, 0.6554, 0.4959], ["Lu", 0.3184, 0.0276, 0.8179], ["O", 0.9926, 0.9394, 0.0241], ["O", 0.8929, 0.2207, 0.3794], ["O", 0.028, 0.3609, 0.2169], ["O", 0.1652, 0.0985, 0.2198], ["O", 0.722, 0.5346, 0.8893], ["O", 0.7783, 0.7811, 0.9002], ["O", 0.1442, 0.9349, 0.6319], ["Ta", 0.4205, 0.3161, 0.0713], ["Lu", 0.4398, 0.7907, 0.105], ["O", 0.1236, 0.4563, 0.9098], ["Lu", 0.4831, 0.8035, 0.382], ["O", 0.0111, 0.0316, 0.3626], ["Ta", 0.0066, 0.0236, 0.6611], ["O", 0.887, 0.9421, 0.5667], ["O", 0.5142, 0.6998, 0.9385], ["O", 0.5348, 0.6607, 0.4995], ["O", 0.382, 0.1723, 0.1525], ["O", 0.9385, 0.0493, 0.8158]]}, "run_times": ["r²SCAN and HSE06 on the channel's crystal in our DFT code (8 atoms): 40 s on 16 vCPUs (AMD EPYC).", "melt, quench and vibrations of the glass with PET-MAD, 5 runs (96 atoms): 981 to 3,598 s each on 4 vCPUs (AMD EPYC, Intel Xeon).", "r²SCAN relaxation of the glass in our DFT code, 5 runs (96 atoms): 207 to 606 s each on 16 vCPUs (AMD EPYC, Intel Xeon).", "levels of the glass in our DFT code, once with HSE06 and twice with dielectric-dependent PBE0, 5 runs (96 atoms): 291 to 704 s each on 16 vCPUs (AMD EPYC, Intel Xeon).", "melt and quench of the insulator on the channel with PET-MAD, 10 runs (219 atoms): 539 to 1,274 s each on 16 vCPUs (Intel Xeon).", "r²SCAN relaxation of the stack in our DFT code, 10 runs (219 atoms): 203 to 470 s each on 16 vCPUs (AMD EPYC, Intel Xeon).", "melt, quench and vibrations of the glass with PET-MAD, with no result as it passed its time limit: 14,404 s on 4 vCPUs (Intel Xeon)."]}